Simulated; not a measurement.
{"reaction": "LiCp → Li + Cp", "what": "Loss of Cp from (cyclopentadienyl)lithium as a radical, in the gas", "ligands": {"Cp": "cyclopentadienyl"}, "about": "Each species is calculated as one uncharged molecule in vacuum, in its lowest form found, whatever its form in a real solid, liquid or vapour. Molecules are chosen to fill series, and some have never been made.", "series": ["Loss of Cp from MCp as a radical, in the gas", "Loss of X from LiX as a radical, in the gas"], "method": {"program": "The DFT code, in Gaussian basis sets, with all electrons and scalar relativity (X2C).", "structures": "Shapes, conformers and spins were searched with the learned potential OrbMol-v2. The lowest few of each spin were then relaxed in PBE0-D3(BJ), which also gave the harmonic vibrations. That used x2c-TZVPPall on C and H, and the energies' basis on other atoms.", "energies": "Single points on those structures, each with a search for lower electronic states, in x2c-TZVPPall (quadruple zeta from K on) with added diffuse functions, and with no counterpoise correction. Open shells are unrestricted, and so is a singlet where that lowers it. Each species has the spin that is lowest in ωB97M-V, which is the main method. ωB97M(2) is a double hybrid.", "CCSD(T)": "On restricted Hartree–Fock orbitals, in x2c-TZVPPall, plus MP2's change on going to x2c-QZVPPall with added diffuse functions. Hf to Hg instead have cc-pwCVTZ-PP and cc-pwCVQZ-PP, with core potentials. The valence is correlated, with any shells just under it, and the rest is frozen. It isn't extrapolated to a complete basis.", "thermal_terms": "An ideal gas at 1 bar, of rigid rotors with PBE0-D3(BJ)'s unscaled harmonic vibrations. The entropy of modes under about 100 cm⁻¹ is damped by Grimme's formula. Only one conformer counts, so entropies and free energies of floppy molecules are rough. All the methods share these terms, and the spin–orbit shift.", "charges_and_bond_orders": "Intrinsic charges and spin populations come from the DFT code's own form of intrinsic atomic orbitals, and bond orders are Wiberg–Mayer indices in similar orbitals.", "spin_orbit_coupling": "Only degenerate radicals' first-order lowering is counted, from their PBE0 orbitals, or for a free atom from the DFT code's built-in PBE atom."}, "check_against_measurements": "This reaction counts as unchecked, as the check had too few cases like it. On 36 measured main-group bond enthalpies (nearly all to H, halogens or alkyls, and none of them to Ga or In), ωB97M-V is off by a mean of 10 kJ/mol (3.1%), and passes the marks that were set beforehand.", "check_of_the_search": "Of 139 random reactions that were searched again, with 2.5 times the effort and other random starts, 0 of 263 species and 2 of 32 saddles came out over 4 kJ/mol lower. The largest fall in a barrier was 41 kJ/mol (13%). The reaction enthalpies moved by a mean of 0.1 kJ/mol (0.04%). That leaves out 1 whose repeat hadn't ended.", "products_less_reactants": {"enthalpy_at_298_K_kJ_per_mol": {"ωB97M-V": 365.1, "PBE0-D3(BJ)": 348.1, "r²SCAN-D4": 342.9, "ωB97M(2)": 360.7, "CCSD(T)": 360.4}, "its_parts_kJ_per_mol": {"ωB97M-V electronic energy": 375.1, "spin–orbit shift": 0.0, "PBE0-D3(BJ) zero-point energy": -17.1, "heating to 298 K": 7.1}, "ωB97M-V_Gibbs_energy_at_1_bar_kJ_per_mol": {"298 K": 320, "500 K": 289, "700 K": 259}, "D3(BJ)_dispersion's_part_of_PBE0's_value_kJ_per_mol": 2.8}, "the_broken_bond_in_PBE0-D3(BJ)": {"ligand": "Cp", "binds": "by 5 of its 5 possible donor atoms", "distances_Å": {"Li–C": [2.085, 2.085, 2.086, 2.086, 2.086]}, "sum_of_those_bonds'_orders": 0.26, "ligand's_intrinsic_charge_e": -0.93, "ligand's_Bader_charge_e": -0.87, "electronic_energy_to_part_the_unrelaxed_fragments_kJ_per_mol": 375, "their_relaxation_afterwards_kJ_per_mol": {"the rest": 0, "the ligand": -18}}, "ceilings_on_the_rate": {"method": "A rough ceiling, as no path was searched: the equilibrium constant, times the rate at which the two products would rejoin if every collision of hard spheres 5 Å across did so, and at most kT/h. A barrier to rejoining, a change of spin or the need to line up makes the real rate lower, perhaps by powers of ten. It's the forward rate alone, in the high-pressure limit, so a small molecule at a reactor's pressure can be far slower, and a surface far faster. The rates aren't checked against measurements, and an error of 10 kJ/mol changes one 8-fold at 300 °C. The methods share their entropies, whose error can be tenfold too, and isn't in the spread.", "200 °C": {"log10_of_the_rate_per_s": {"PBE0-D3(BJ)": -20.3, "r²SCAN-D4": -19.8, "ωB97M(2)": -21.7, "CCSD(T)": -21.7}, "spread_across_methods_in_powers_of_ten": 2.5, "in_ωB97M-V": {"set_by": "the products' parting", "ΔH_kJ_per_mol": 367, "log10_of_the_prefactor_of_exp(−ΔH/RT)_per_s": 18.3}}, "300 °C": {"log10_of_the_rate_per_s": {"PBE0-D3(BJ)": -13.7, "r²SCAN-D4": -13.2, "ωB97M(2)": -14.8, "CCSD(T)": -14.8}, "spread_across_methods_in_powers_of_ten": 2.0, "in_ωB97M-V": {"set_by": "the products' parting", "ΔH_kJ_per_mol": 367, "log10_of_the_prefactor_of_exp(−ΔH/RT)_per_s": 18.3}}, "400 °C": {"log10_of_the_rate_per_s": {"PBE0-D3(BJ)": -9.0, "r²SCAN-D4": -8.6, "ωB97M(2)": -10.0, "CCSD(T)": -10.0}, "spread_across_methods_in_powers_of_ten": 1.7, "in_ωB97M-V": {"set_by": "the products' parting", "ΔH_kJ_per_mol": 368, "log10_of_the_prefactor_of_exp(−ΔH/RT)_per_s": 18.2}}}, "species": [{"species": "LiCp", "name": "(cyclopentadienyl)lithium", "formula": "C5H5Li", "spin": "singlet", "starts_relaxed": {"by the learned potential": 24, "by DFT, until clearly higher": 1}, "in_PBE0-D3(BJ)": {"bonds_to_the_centre": [{"ligand": "Cp", "count": 1, "binds": "by 5 of its 5 possible donor atoms", "distances_Å": {"Li–C": [2.085, 2.085, 2.086, 2.086, 2.086]}, "sum_of_those_bonds'_orders": 0.26, "ligand's_intrinsic_charge_e": -0.93}], "centre's_charge_e": {"intrinsic": 0.93, "Bader": 0.87}, "dipole_moment_D": 3.86, "highest_filled_level_eV": -6.04, "orbital_gap_eV": 5.28, "zero_point_energy_kJ_per_mol": 222.4, "entropy_at_298_K_J_per_mol_K": 272, "strongest_harmonic_infrared_bands_[cm⁻¹,km/mol]": [[434, 17], [574, 31], [791, 260], [1034, 62], [3239, 26]], "atoms_Å": "Li 0.000 0.000 0.000; C 1.981 0.216 0.618; C 1.860 0.587 -0.739; C 1.392 -0.535 -1.458; C 1.223 -1.599 -0.545; C 1.587 -1.134 0.738; H 2.335 0.848 1.420; H 2.107 1.552 -1.158; H 1.217 -0.578 -2.523; H 0.895 -2.599 -0.789; H 1.588 -1.718 1.648"}}, {"species": "Li", "name": "lithium atom", "formula": "Li", "spin": "doublet", "⟨S²⟩_in_ωB97M-V": 0.75, "in_PBE0-D3(BJ)": {"centre's_intrinsic_spin_population": 1.0, "dipole_moment_D": 0.0, "highest_filled_level_eV": -3.81, "orbital_gap_eV": 3.04, "zero_point_energy_kJ_per_mol": 0.0, "entropy_at_298_K_J_per_mol_K": 139, "atoms_Å": "Li 0.000 0.000 0.000"}}, {"species": "Cp", "name": "cyclopentadienyl radical", "formula": "C5H5", "smiles": "[CH]1C=CC=C1", "spin": "doublet", "⟨S²⟩_in_ωB97M-V": 0.767}], "run_times": ["search over shapes, conformers and spins, with the learned potential OrbMol-v2, 2 runs (10 to 11 atoms): 20 to 27 s each on 4 vCPUs (AMD EPYC).", "PBE0-D3(BJ) relaxations and vibrations, in the DFT code, 3 runs (1 to 11 atoms): 8 to 82 s each on 4 vCPUs (AMD EPYC).", "single points in four functionals, with PBE0's charges and bond orders, in the DFT code, 3 runs (1 to 11 atoms): 13 to 78 s each on 4 vCPUs (AMD EPYC).", "CCSD(T) in a triple-zeta basis, and MP2 in a quadruple-zeta one, in the DFT code (11 atoms): 45 s on 16 vCPUs (Intel Xeon).", "CCSD(T) in a triple-zeta basis, and MP2 in a quadruple-zeta one, in the DFT code (1 atoms): 5 s on 4 vCPUs (AMD EPYC).", "CCSD(T) in a triple-zeta basis, and MP2 in a quadruple-zeta one, in the DFT code (10 atoms): 66 s on 8 vCPUs (AMD EPYC).", "PBE0-D3(BJ) single points of the two unrelaxed fragments, in the DFT code (10 atoms): 11 s on 4 vCPUs (AMD EPYC)."]}